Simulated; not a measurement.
{"series": "Loss of OiPr from MCl(OiPr)2 as a radical, in the gas", "what_changes": "the central atom, M", "about": "These values are gathered from the members' own records, and the series may have further members that aren't given here. A pair of members is compared in the methods that have both. The methods disagree on it if two put it in opposite orders, each by more than any stated margin, and it's otherwise too close to tell if one is within that margin. Signs are counted likewise. A percentage is null where the mean size is within the margin. Agreement between methods doesn't show that they're right.", "quantities": [{"quantity": "the reaction's enthalpy at 298 K, in kJ/mol", "methods_and_checks": ["Single points, in Gaussian bases, on PBE0-D3(BJ) structures, with shared vibrational and spin–orbit terms. CCSD(T) is in a triple-zeta basis, with MP2's correction to quadruple zeta. A member may never have been made. The check that follows covers only the members that are marked as within it. On 36 measured main-group bond enthalpies (nearly all to H, halogens or alkyls, and none of them to Ga or In), ωB97M-V is off by a mean of 10 kJ/mol (3.1%), and passes the marks that were set beforehand."], "members": [{"member": "BCl(OiPr)2", "ωB97M-V": 571.0, "PBE0-D3(BJ)": 542.0, "r²SCAN-D4": 530.4, "ωB97M(2)": 570.1, "CCSD(T)": 570.1}, {"member": "AlCl(OiPr)2", "ωB97M-V": 485.8, "PBE0-D3(BJ)": 452.4, "r²SCAN-D4": 451.9, "ωB97M(2)": 480.1, "CCSD(T)": 487.7}, {"member": "GaCl(OiPr)2", "ωB97M-V": 366.0, "PBE0-D3(BJ)": 348.3, "r²SCAN-D4": 343.9, "ωB97M(2)": 378.9, "CCSD(T)": 386.1}, {"member": "InCl(OiPr)2", "ωB97M-V": 296.4, "PBE0-D3(BJ)": 274.3, "r²SCAN-D4": 269.9, "ωB97M(2)": 305.0, "CCSD(T)": 306.6}], "agreement": {"margin": 4.0, "all methods": {"on_each_member's_sign": {"agree": 4, "disagree": 0}, "on_each_pair's_order": {"agree": 6, "disagree": 0}}, "PBE0-D3(BJ) against ωB97M-V": {"on_each_member's_sign": {"agree": 4, "disagree": 0}, "on_each_pair's_order": {"agree": 6, "disagree": 0}, "mean_difference": -25.5, "mean_absolute_difference_as_percent_of_the_mean_size": 5.9, "mean_absolute_difference_in_changes_between_members_as_percent_of_their_mean_size": 5.7}, "r²SCAN-D4 against ωB97M-V": {"on_each_member's_sign": {"agree": 4, "disagree": 0}, "on_each_pair's_order": {"agree": 6, "disagree": 0}, "mean_difference": -30.8, "mean_absolute_difference_as_percent_of_the_mean_size": 7.2, "mean_absolute_difference_in_changes_between_members_as_percent_of_their_mean_size": 6.7}, "ωB97M(2) against ωB97M-V": {"on_each_member's_sign": {"agree": 4, "disagree": 0}, "on_each_pair's_order": {"agree": 6, "disagree": 0}, "mean_difference": 3.73, "mean_absolute_difference_as_percent_of_the_mean_size": 1.6, "mean_absolute_difference_in_changes_between_members_as_percent_of_their_mean_size": 6.9}, "CCSD(T) against ωB97M-V": {"on_each_member's_sign": {"agree": 4, "disagree": 0}, "on_each_pair's_order": {"agree": 6, "disagree": 0}, "mean_difference": 7.83, "mean_absolute_difference_as_percent_of_the_mean_size": 1.9, "mean_absolute_difference_in_changes_between_members_as_percent_of_their_mean_size": 7.6}}}, {"quantity": "the length of the bond that breaks, in Å", "methods_and_checks": ["Relaxed in PBE0-D3(BJ), in the DFT code. On 33 measured gas-phase bond lengths, PBE0-D3(BJ) is off by a mean of 0.009 Å (0.5%), and passes the marks that were set beforehand."], "members": [{"member": "BCl(OiPr)2", "PBE0-D3(BJ)": 1.349}, {"member": "AlCl(OiPr)2", "PBE0-D3(BJ)": 1.674}, {"member": "GaCl(OiPr)2", "PBE0-D3(BJ)": 1.763}, {"member": "InCl(OiPr)2", "PBE0-D3(BJ)": 1.976}]}]}